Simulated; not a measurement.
{"formula": "WSb2O6", "space_group": "Aea2", "property": "Mössbauer parameters", "of": {"nucleus": "121Sb"}, "method": {"name": "r²SCAN", "program": "dft", "known_error": "In our tests its isomer shifts missed 16 measured ones by 0.5 mm/s on average, and its quadrupole couplings missed 83 measured ones of various elements, three of them Sb's, by 10% in the median."}, "notes": ["The parameters are for atoms at rest. Velocities are for the γ ray of 37.13 keV. The coupling is eQVzz, for the ground level's tabulated quadrupole moment Q of −543 mb (Stone, IAEA, INDC(NDS)-0833, 2021).", "The isomer shift is against InSb, from the density at the nucleus by a straight line that is fitted to the measured shifts of 16 sites. In our tests that line put InSb itself at +0.47 mm/s, and not at zero. How well it ranks similar crystals hasn't been tested.", "Spin–orbit coupling is left out, which can move the gradients at and beside W and Sb. In our tests it moved some heavy elements' by next to nothing, and Bi's in Bi₂Se₃ by over half.", "The remaining notes are on the crystal's structure and ground state.", "The gap in r²SCAN is typically 20 to 30% too narrow, by our tests."], "caution": "The crystal's structure or ground state is in some doubt; see the notes after the results.", "values": {"sites": {"Sb": {"isomer_shift_mm_per_s": -4.93, "quadrupole_coupling_mm_per_s": 16.99, "Vzz_1e21_V_per_m2": -38.8, "asymmetry": 0.53, "Vzz_axis": "at 39° to its shortest bond (to O)"}}}, "structure": {"cell": {"a": 5.105, "b": 18.232, "c": 5.513}, "sites": [["W", "4a", 0, 0, 0], ["Sb", "8b", 0.0586, 0.1672, 0.466], ["O", "8b", 0.1439, 0.0938, 0.0595], ["O", "8b", 0.1773, 0.2197, 0.7678], ["O", "8b", 0.2471, 0.4708, 0.2899]], "relaxed_in": "r²SCAN", "starting_structure": "a guess, made by putting other elements into another crystal's structure, and relaxing or resizing it with learned potentials"}, "ground_state": {"method": "r²SCAN", "program": "dft", "energy_above_hull_meV_per_atom": 23, "magnetic_order": "none"}, "notes_on_the_results": {"notes": ["By Löwdin's projections, Sb's valence shell holds 1.73 s and 1.81 p electrons, of which the p orbital along the axis of Vzz holds 0.81 electrons, and the two across it 0.50 each on average. These counts move charge from anions to cations, so they compare only between sites with like neighbours, and to about 0.03 electron. In our tests such counts followed large changes of a gradient, but not always those of about 10%. In a few test crystals an s electron was worth about −19 mm/s of shift, and a p electron +1.", "The remaining notes are on the crystal's structure and ground state.", "The crystal lies 23 meV per atom above another structure of this formula, in space group P-1."]}, "run_times": {"this_property": ["r²SCAN single point with electric field gradients (18 atoms, 168 k-points): 36 s on 4 vCPUs (AMD EPYC).", "r²SCAN single point (18 atoms, 168 k-points): 53 s on 4 vCPUs (AMD EPYC).", "Together these used 5.9 vCPU-minutes."]}}